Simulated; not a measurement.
{"material": "amorphous Al₇₈Ge₁₇Si₅ oxide", "family": "silicate glasses and oxynitrides", "design": {"base": "Al", "second": "Si", "second_percent": 5, "third": "Ge", "third_percent": 17, "fourth": null, "fourth_percent": 0, "nitrogen": 0}, "nominal_atomic_percent": {"Al": 29.89, "Ge": 6.51, "O": 61.69, "Si": 1.92}, "method": "One cell of this glass, which learned potentials quenched from the melt and DFT then relaxed. One cell's values scatter about the glass's. Springs kept the hot anions from pairing. So fast a quench leaves more disorder than a real glass has, and the composition may really crystallise or unmix. VASP then calculated the cells in r²SCAN+rVV10 at one k-point, without spin. A cell counts as relaxed if no force is over 0.15 eV/Å. A learned potential proposes how the ions follow a strain or a field, and directions in which it slides are pinned. That can leave one cell's modulus a fifth too high. The moduli are Voigt's averages, an upper bound. Neighbours are counted within 1.32 times the cation's usual distance to its three nearest anions, and their means are over the cations. The mean bond length averages each kind of bond's median. The formation energy is from the elements' crystals and molecules, whose runs had their own cutoff and k-meshes, with no correction. The electrons' responses are plain r²SCAN's. The spectrum is of independent electrons on a finer mesh, with the empty bands raised by HSE06's shift. Tauc's line is fitted where α is 30,000 to 200,000 per cm, and no gap is given where it ends well below the cells' lowest transitions. The index is at 633 nm, from ε∞ in a finite field, with that spectrum's dispersion.", "check_against_measurements": {"summary": "Against measurements on dense films and bulk glasses of oxides and oxynitrides, this method's mean error, and its root-mean-square error in a change, were: density 1% low and 5% (45 cases); Young's modulus 18% low and 21% (29 cases); index 1% high and 3% (34 cases); dielectric constant κ 3% low and 37% (76 cases); Tauc gap 13% low and 23% (31 cases, and 1 with no value). Over amorphous materials of all sorts, they were 1% high and 2% for 50 bond lengths, and 1% high and 13% for 53 coordination numbers. No formation energy or thermal conductivity was compared.", "properties": {"density": {"bar": "met", "least_change_taken_as_resolved": "12%"}, "Young's modulus": {"bar": "missed, with an error in a change of 21% (23% among films), against a bar of 11% and 64% for predicting no change", "least_change_taken_as_resolved": "26%"}, "refractive index": {"bar": "missed, with an error in a change of 4.1% among films, against a bar of 3.5% and 19% for predicting no change", "least_change_taken_as_resolved": "7%"}, "dielectric constant κ": {"bar": "missed, with an error in a change of 37% (45% among films), against a bar of 15% and 90% for predicting no change", "least_change_taken_as_resolved": "57%"}, "Tauc gap": {"bar": "missed, with an error in a change of 23%, against a bar of 9% and 39% for predicting no change", "least_change_taken_as_resolved": "26%"}, "mean bond length": {"bar": "missed, with an error in a change of 2.7% among films, against a bar of 2% and 22% for predicting no change", "least_change_taken_as_resolved": "4%"}, "mean coordination number": {"bar": "missed, with an error in a change of 13% (15% among films), against a bar of 10% and 69% for predicting no change", "least_change_taken_as_resolved": "17%"}}}, "atoms_in_the_cell": {"Al": 30, "Ge": 6, "O": 61, "Si": 2}, "density_g_per_cm3": 3.258, "youngs_modulus_gpa": 121.55, "mean_coordination": 4.447, "mean_bond_length_angstrom": 1.793, "formation_energy_ev_per_atom": -2.921, "bulk_modulus_gpa": 77.08, "shear_modulus_gpa": 49.124, "failures": [], "structure_from_the_learned_potential": {"cubic_cell_side_angstrom": 10.536, "positions_angstrom": {"Al": [[1.342, 1.404, 3.676], [3.782, 8.352, 6.825], [7.51, 0.251, 1.211], [3.026, 5.461, 2.894], [3.471, 9.321, 3.811], [10.533, 7.65, 10.157], [10.019, 3.103, 6.892], [0.398, 3.27, 1.759], [5.226, 2.464, 7.679], [3.608, 1.683, 5.161], [6.315, 9.445, 5.659], [5.448, 3.757, 3.66], [6.857, 4.636, 6.137], [1.626, 4.242, 4.742], [7.418, 8.316, 10.284], [4.997, 9.517, 0.874], [2.031, 8.312, 1.737], [0.142, 5.724, 6.973], [9.131, 1.468, 4.075], [3.124, 2.893, 1.445], [6.021, 0.733, 3.421], [2.512, 9.79, 9.518], [8.88, 7.883, 2.399], [0.353, 5.934, 2.248], [6.374, 7.158, 7.354], [5.772, 9.942, 8.715], [8.434, 5.405, 8.978], [8.388, 4.96, 3.023], [4.334, 6.328, 5.15], [0.251, 9.214, 4.458]], "Ge": [[2.014, 5.022, 9.886], [4.873, 4.338, 10.14], [1.243, 2.227, 8.968], [7.66, 1.522, 6.948], [8.678, 6.995, 5.079], [5.904, 6.469, 1.799]], "O": [[9.677, 4.626, 7.927], [10.32, 7.49, 1.444], [10.521, 0.356, 4.2], [4.273, 9.745, 9.787], [4.696, 6.803, 6.9], [1.84, 3.972, 0.77], [7.767, 0.834, 3.139], [4.677, 6.408, 3.072], [0.364, 4.371, 5.877], [2.111, 0.925, 9.638], [0.007, 8.594, 8.655], [0.665, 6.053, 9.854], [6.593, 8.25, 8.657], [3.958, 3.952, 2.636], [3.634, 5.638, 10.086], [1.836, 1.881, 2.041], [0.739, 9.042, 6.062], [6.263, 1.072, 8.152], [3.655, 8.068, 5.077], [8.265, 9.103, 1.299], [10.239, 2.503, 3.205], [5.893, 7.921, 0.814], [2.855, 5.499, 4.714], [5.266, 3.954, 8.528], [1.612, 8.742, 0.099], [1.506, 6.751, 7.266], [5.388, 4.845, 5.143], [6.753, 10.013, 10.227], [7.023, 3.873, 3.001], [2.175, 2.622, 4.732], [10.448, 2.637, 10.207], [8.015, 5.303, 4.96], [1.559, 8.809, 3.356], [6.024, 5.196, 0.625], [9.096, 8.544, 4.093], [0.659, 1.932, 7.389], [8.074, 3.994, 9.91], [5.1, 2.064, 4.15], [6.617, 2.943, 6.553], [5.74, 0.326, 1.75], [8.933, 2.255, 5.717], [8.264, 1.574, 0.432], [5.375, 9.843, 4.236], [8.647, 7.007, 9.869], [2.837, 0.356, 4.275], [2.084, 6.561, 1.912], [9.57, 6.998, 6.531], [3.93, 1.832, 6.808], [7.547, 0.095, 5.956], [4.351, 2.799, 0.244], [3.673, 9.055, 2.016], [2.043, 3.792, 8.645], [7.55, 6.591, 2.484], [2.508, 8.965, 7.898], [9.7, 4.639, 1.734], [8.768, 2.077, 8.248], [1.313, 4.578, 3.055], [7.202, 5.642, 7.599], [5.14, 9.466, 7.013], [9.714, 6.273, 3.609], [7.017, 7.776, 5.736]], "Si": [[8.797, 2.574, 9.872], [0.99, 8.3, 7.431]]}}, "structure_relaxed_by_dft": {"cubic_cell_side_angstrom": 10.509, "positions_angstrom": {"Al": [[1.346, 1.4, 3.648], [3.749, 8.326, 6.822], [7.483, 0.25, 1.218], [3.018, 5.443, 2.885], [3.452, 9.285, 3.799], [10.491, 7.644, 10.14], [9.984, 3.09, 6.88], [0.399, 3.253, 1.705], [5.215, 2.451, 7.663], [3.583, 1.672, 5.164], [6.291, 9.402, 5.641], [5.433, 3.74, 3.654], [6.841, 4.615, 6.128], [1.606, 4.231, 4.724], [7.395, 8.295, 10.27], [4.984, 9.502, 0.866], [2.017, 8.294, 1.726], [0.153, 5.701, 6.973], [9.11, 1.473, 4.043], [3.136, 2.875, 1.423], [5.998, 0.733, 3.421], [2.501, 9.783, 9.495], [8.857, 7.86, 2.401], [0.358, 5.918, 2.237], [6.349, 7.134, 7.348], [5.754, 9.914, 8.694], [8.402, 5.388, 8.968], [8.379, 4.933, 3.019], [4.311, 6.307, 5.152], [0.242, 9.192, 4.443]], "Ge": [[2.023, 5.041, 9.85], [4.88, 4.341, 10.098], [1.265, 2.248, 8.931], [7.648, 1.502, 6.923], [8.655, 6.968, 5.071], [5.887, 6.453, 1.806]], "O": [[9.657, 4.607, 7.928], [10.302, 7.482, 1.448], [10.492, 0.357, 4.158], [4.254, 9.719, 9.756], [4.667, 6.778, 6.903], [1.859, 3.963, 0.747], [7.742, 0.827, 3.127], [4.659, 6.399, 3.078], [0.349, 4.358, 5.862], [2.127, 0.952, 9.629], [10.477, 8.577, 8.637], [0.657, 6.052, 9.826], [6.59, 8.235, 8.638], [3.961, 3.941, 2.618], [3.647, 5.654, 10.061], [1.846, 1.868, 2.017], [0.714, 9.037, 6.051], [6.255, 1.062, 8.136], [3.633, 8.043, 5.073], [8.241, 9.079, 1.302], [10.215, 2.506, 3.168], [5.871, 7.903, 0.821], [2.84, 5.479, 4.704], [5.265, 3.963, 8.479], [1.591, 8.741, 0.096], [1.511, 6.746, 7.253], [5.377, 4.833, 5.13], [6.709, 9.987, 10.225], [7.008, 3.852, 2.995], [2.162, 2.614, 4.718], [10.437, 2.65, 10.187], [8.007, 5.269, 4.955], [1.552, 8.773, 3.352], [6.033, 5.191, 0.616], [9.062, 8.526, 4.091], [0.672, 1.927, 7.358], [8.032, 3.969, 9.884], [5.077, 2.056, 4.159], [6.599, 2.922, 6.525], [5.707, 0.343, 1.753], [8.915, 2.239, 5.691], [8.287, 1.534, 0.427], [5.36, 9.802, 4.217], [8.614, 6.979, 9.866], [2.828, 0.35, 4.263], [2.089, 6.544, 1.893], [9.556, 6.975, 6.524], [3.907, 1.811, 6.812], [7.53, 0.067, 5.942], [4.361, 2.791, 0.216], [3.658, 9.035, 2.007], [2.047, 3.819, 8.592], [7.532, 6.573, 2.498], [2.479, 8.964, 7.883], [9.678, 4.634, 1.715], [8.762, 2.071, 8.22], [1.314, 4.564, 3.034], [7.189, 5.624, 7.585], [5.123, 9.425, 6.998], [9.697, 6.259, 3.603], [6.991, 7.734, 5.723]], "Si": [[8.782, 2.561, 9.848], [0.961, 8.29, 7.417]]}}, "run_times": ["melt and quench on the learned potential PET-MAD-S 1.6 (with VASP's single points, to correct its pressure), 6 runs (99 to 102 atoms): 3,436 to 5,809 s each on 4 vCPUs (AMD EPYC, Intel Xeon).", "r²SCAN+rVV10 relaxation in VASP, 6 runs (99 to 102 atoms): 284 to 745 s each on 16 vCPUs (AMD EPYC, Intel Xeon).", "r²SCAN response to a field in VASP, 4 runs (99 to 102 atoms): 1,011 to 1,279 s each on 16 vCPUs (AMD EPYC).", "r²SCAN+rVV10 force constants in VASP, 4 runs (99 to 102 atoms): 869 to 1,189 s each on 16 vCPUs (AMD EPYC).", "r²SCAN+rVV10 elastic constants in VASP, 6 runs (99 to 102 atoms): 962 to 1,633 s each on 16 vCPUs (AMD EPYC, Intel Xeon).", "HSE06 levels in VASP, 4 runs (99 to 102 atoms): 82 to 211 s each on 16 vCPUs (AMD EPYC, Intel Xeon).", "r²SCAN optical spectrum in VASP, 4 runs (99 to 102 atoms): 275 to 552 s each on 16 vCPUs (AMD EPYC, Intel Xeon)."]}